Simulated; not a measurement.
{"formula": "Ba2PdPtZn6", "space_group": "Fm-3m", "property": "relaxed structure and formation energy", "method": {"name": "r²SCAN", "program": "dft", "known_error": "On alloys and other crystals with few anions or none in our tests, it missed measured formation enthalpies by 0.05 eV per atom and volumes by 1.5% on average. Its competing phases and elements may have used any of our builds. Put on one zero, their energies agreed within 0.13 meV per atom in nine of ten, but about one magnetic run in fifty ended in another state."}, "notes": ["A learned potential took the relaxation's first steps, and DFT finished it. No distortion of lower symmetry was looked for, except any that an order of spins or orbitals brings, so the crystal may be unstable against one.", "The values with spin–orbit coupling rest on a further run, with no atom moved. All the others leave it out.", "The hull is built from a list of measured and predicted phases of these elements, in the same method. Most of those were relaxed by a learned potential and then loosely by DFT, which in a few left the potential's cell as it was.", "In our tests the cohesive energies of 22 transition metals missed by 0.4 eV per atom on average, and a compound carries its elements' errors in proportion.", "The states at the Fermi level are averaged over about 0.1 eV.", "The formation energy is relative to bcc Ba, fcc Pd (ferromagnetic in r²SCAN, unlike the real metal; the moments lower that metal by about 10 meV per Pd atom), fcc Pt and hcp Zn.", "Our list of phases has no other structure of this formula, so none was compared."], "values": {"formation_energy_eV_per_atom": -0.428, "energy_above_hull_meV_per_atom": 51, "cohesive_energy_eV_per_atom": 2.7, "band_gap_eV": 0.0, "states_at_fermi_level_per_eV_per_atom": 0.38, "unenhanced_sommerfeld_coefficient_mJ_per_K2_per_mol_of_atoms": 0.91, "density_g_per_cm3": 6.88, "volume_Å3_per_atom": 23.38, "magnetic_order": "none", "formation_energy_with_spin_orbit_eV_per_atom": -0.426, "band_gap_with_spin_orbit_eV": 0.0, "states_at_fermi_level_with_spin_orbit_per_eV_per_atom": 0.39, "dimensions_of_bonding": 3, "is_polar": false, "nearest_neighbours_Å": {"Pd–Zn": 2.44, "Pt–Zn": 2.45, "Ba–Zn": 3.46}, "neighbours": {"Ba": "12 Zn at 3.46 Å [cuboctahedron]", "Pd": "6 Zn at 2.44 Å [octahedron]", "Pt": "6 Zn at 2.45 Å [octahedron]", "Zn": "1 Pd at 2.44 Å, 1 Pt at 2.45 Å (Pd–Zn–Pt 180°), 8 Zn (4 at 3.45 and 4 at 3.47 Å) and 4 Ba at 3.46 Å"}, "lowest_mixture_of_other_formulas": [{"formula": "BaZn5", "space_group": "Cmcm", "share_of_atoms": 0.375, "formation_energy_eV_per_atom": -0.26, "structure_is_from": "the Materials Project"}, {"formula": "BaPtZn", "space_group": "P6_3/mmc", "share_of_atoms": 0.3, "formation_energy_eV_per_atom": -0.738, "structure_is_from": "OQMD"}, {"formula": "BaPd4Zn9", "space_group": "I4/mcm", "share_of_atoms": 0.175, "formation_energy_eV_per_atom": -0.461, "structure_is_by_analogy": true}, {"formula": "BaPd2Zn3", "space_group": "Cmcm", "share_of_atoms": 0.15, "formation_energy_eV_per_atom": -0.529, "structure_is_from": "OQMD"}], "energy_above_that_mixture_meV_per_atom": 51}, "structure": {"cell": {"a": 9.778}, "sites": [["Ba", "8c", 0.25, 0.25, 0.25], ["Pd", "4a", 0, 0, 0], ["Pt", "4b", 0.5, 0.5, 0.5], ["Zn", "24e", 0.2493, 0, 0]], "relaxed_in": "r²SCAN", "before_relaxation": {"source": "a calculated one from the Alexandria database", "space_group": "Fm-3m", "cell": {"a": 9.895}, "sites": [["Ba", "8c", 0.25, 0.25, 0.25], ["Pd", "4a", 0, 0, 0], ["Pt", "4b", 0.5, 0.5, 0.5], ["Zn", "24e", 0.2493, 0, 0]]}}, "notes_on_the_results": {"notes": ["No lower state came from starting with parallel or opposed spins.", "With spin–orbit coupling it has no gap, as the last band that the electrons could fill and the next overlap by at least 0.14 eV. Without it there is none, as they overlap by at least 0.16 eV. The two overlaps come from different k-points, so a change in them needn't all be the coupling's. With so many states at the Fermi level, that doesn't mean that it is near a gap."]}, "run_times": {"relaxation_and_ground_state": ["The learned potential PET-MAD, first guess at the structure, which DFT may not use (10 atoms): 12 s on 4 vCPUs (AMD EPYC).", "r²SCAN single point, 8 runs (10 atoms): from 6 s (5×5×5 k-mesh, light settings) to 12 s (4×4×4 k-mesh, spin-polarised) on 4 vCPUs (AMD EPYC), summing to 75 s.", "r²SCAN single point, 2 runs (20 atoms, 108 k-points, spin-polarised, light settings): 14 to 15 s each on 16 vCPUs.", "r²SCAN relaxation (10 atoms, 6×6×6 k-mesh, 5 steps): 15 s on 4 vCPUs (AMD EPYC).", "r²SCAN single point with band energies (10 atoms, 6×6×6 k-mesh, bands at 45 k-points): 16 s on 4 vCPUs (AMD EPYC).", "r²SCAN single point with density of states (10 atoms, 5×5×5 k-mesh, 10×10×10 k-mesh for the density of states): 13 s on 4 vCPUs (AMD EPYC).", "r²SCAN+SOC single point with density of states (10 atoms, 5×5×5 k-mesh, 10×10×10 k-mesh for the density of states): 48 s on 16 vCPUs (AMD EPYC).", "r²SCAN+SOC single point with band energies (10 atoms, 5×5×5 k-mesh, bands at 9 k-points): 8 s on 16 vCPUs (AMD EPYC).", "Together these used 31 vCPU-minutes."]}}